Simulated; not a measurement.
{"formula": "CuAg3Au2", "space_group": "P-1", "property": "orbital make-up of the electronic states", "method": {"name": "r²SCAN, with Löwdin's projections of the states", "program": "our DFT code", "known_error": "In our tests on 61 crystals, our DFT code and VASP agreed within 0.05 eV on a centre and 1 point on a share nine times in ten, but another choice of orbitals often changes a share by 10 to 60% of itself, and typically moves a centre by 0.1 eV, or by 0.3 for an early metal's d and 0.7 for a metal's p."}, "notes": ["Our DFT code projects the states on free atoms' orbitals, made orthogonal by Löwdin's method, and our own script averages over energy, so counts and shares are approximate.", "A shell's centre is the mean energy of the middle 80% of its filled states, over all its element's atoms, and its marks are the means around their 10% and 90% points. Its count includes its share of the bonds, so a formally empty shell has one too.", "Energies are from the Fermi level, and states are counted down to −12 eV. A shell may have gaps between its marks, so its centre is a mean and needn't be a level. Weight in a distant band can pull a mark far out, and the centre too.", "Densities of states are of both spins, and are converged to about 5%, except beside narrow peaks and in dips. Those at the Fermi level are averaged over about 0.1 eV, so beside a steep edge they take in its tail.", "These states are calculated without spin–orbit coupling, which would split Au 5d."], "caution": "Some of these results are doubtful; see the notes after them.", "structure": {"cell": {"a": 5.001, "b": 6.448, "c": 6.967, "alpha": 112.32, "beta": 91.98, "gamma": 105.85}, "sites": [["Cu", "2i", 0.1257, 0.1222, 0.3706], ["Ag", "2i", 0.0287, 0.3604, 0.7804], ["Ag", "2i", 0.2929, 0.6183, 0.542], ["Ag", "2i", 0.3763, 0.376, 0.1254], ["Au", "2i", 0.2026, 0.8741, 0.9593], ["Au", "2i", 0.4306, 0.1162, 0.6951]], "relaxed_in": "r²SCAN", "starting_structure": "a calculated one from the Alexandria database"}, "values": {"filled_shells": {"Cu 3d": {"electrons_per_atom": 9.8, "centre_eV": -2.36, "lower_mark_eV": -4.0, "upper_mark_eV": -1.9}, "Ag 4d": {"electrons_per_atom": 9.9, "centre_eV": -4.79, "lower_mark_eV": -6.3, "upper_mark_eV": -3.1}, "Au 5d": {"electrons_per_atom": 9.8, "centre_eV": -4.46, "lower_mark_eV": -6.3, "upper_mark_eV": -2.6}}, "states_at_the_fermi_level_per_eV_per_atom": 0.26, "mean_states_per_eV_per_atom_in_ranges_from_the_fermi_level": {"−1.5 to 0 eV": 0.26, "−0.3 to 0 eV": 0.26, "0 to 0.3 eV": 0.26, "0 to 1.5 eV": 0.25}, "shares_at_the_fermi_level_percent": {"Au 5d": 9, "Ag 4d": 8, "Cu 3d": 6, "the rest": 77}, "states_at_the_fermi_level_per_eV_per_atom_of_its_element": {"Cu 3d": 0.094, "Ag 4d": 0.043, "Au 5d": 0.074}}, "ground_state": {"method": "r²SCAN", "program": "our DFT code", "energy_above_hull_meV_per_atom": 52, "magnetic_order": "none"}, "notes_on_the_results": {"notes": ["Within 1.5 eV of the Fermi level the density of states, per eV and atom and averaged over about 0.1 eV, is highest (0.29) at the lower end of that range. Within 1.5 eV of the Fermi level it is lowest (0.24) at the upper end of that range.", "The rest of the states lies in shells that aren't named, such as most elements' outer s, or in no orbital, as between the atoms. At the Fermi level it is so large that the named shells are a poor description. Most metals' empty p shells aren't projected on, so their neighbours' counts and shares take in part of that weight."]}, "run_times": {"this_property": ["Our DFT code, r²SCAN single point with density of states (12 atoms, 288 k-points, 1,848-point k-mesh for the density of states): 72 s on 16 vCPUs (AMD EPYC)."]}}